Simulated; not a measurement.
{"guest": "Al", "face": "tetragonal MoSi₂(112)", "about": "Al in place of Mo, from the face inwards. That bears on whether it gathers at the face of a growing film of MoSi2, or is buried in it. The face was cut from the crystal with a = 3.22, c = 7.87 Å, with Si outermost. Its outer atoms shift off their symmetric places, in patterns that lie within 0.02 eV a cell of one another.", "method": "Plane-wave PAW DFT in VASP 6.6.1, with its usual datasets at 450 eV. rev-vdW-DF2 made the structures, from the proposals of the learned potential PET-MAD. RPBE, BEEF-vdW and r²SCAN+rVV10 are single points on those, with all lengths scaled to each one's own lattice. The face is an ideal one, in a small cell with no other defect, and energies are electronic unless they say otherwise. The slab is Mo20Si48, 10.3 Å thick with its lowest 20 atoms held, in a cell of 0.83 nm² by 24 Å. Its k-mesh is 3×2 shifted for structures and 4×4 shifted for energies, which are extrapolated from a Gaussian smearing of 0.2 eV, and have a dipole correction. The slab's runs have no spin, and each state was tested for a magnet from one start in rev-vdW-DF2. As the clean slab relaxed, an atom moved by 0.34 Å from the ideal cut. Against rev-vdW-DF2's, lengths are +0.5% in RPBE, +0.0% in BEEF-vdW, -0.5% in r²SCAN+rVV10. The guest is counted from solid Al, and the atom that it replaces from solid Mo, which needn't be in equilibrium with this compound.", "search": "One Mo atom was replaced in each of 3 of its planes. At each site, PET-MAD relaxed 32 starts up to 1.5 Å off the site, and DFT the lowest one or two that stayed within 2.4 Å of it and left the other atoms on theirs. Any structure in which whole planes of the film had slid was set aside, even if lower, since these values are for the unfaulted film. The guest may be lower between the atoms, on top of the face, or where a neighbour has filled the site, none of which is sought here, and nor is any barrier.", "known_errors": ["Our check against measurements, mostly quoted ones, had only lone atoms in pure metals, with no halogen and only two on a lattice site. It added the interstitials' zero-point energies. For the deepest H's energy against the enthalpy of solution in the bulk, in 14 cases (H), rev-vdW-DF2 was off by a mean 0.11 eV (24% of their mean size), and by 21% in the changes between them, which met our mark. The first figure is 42% in RPBE, 52% in BEEF-vdW and 23% in r²SCAN+rVV10. For the face's state against the deepest, beside the enthalpy of segregation, in 15 cases (C, S, Si and H), rev-vdW-DF2 was off by a mean 0.29 eV (23% of their mean size), and by 56% in the changes between them, which missed our mark. The first figure is 25% in RPBE, 25% in BEEF-vdW and 30% in r²SCAN+rVV10. Those on a lattice site were off by 0.70 eV (50%) and 0.75 eV (79%), against measurements that we had marked beforehand as weak.", "In random samples, the differences between a case's states and tops moved by a mean 0.01 eV (1% of their mean size) and at most 0.10 eV, in 174 cases, with two more k-points each way in rev-vdW-DF2. Lone atoms' formation energies then moved by a mean 0.01 eV (1% of their mean size) and at most 0.14 eV, in 171 cases. The Bader charges' grid wasn't tested.", "Our DFT code, a second code with its own datasets, differed on the energies between states and tops by a mean 0.02 eV (1% of their mean size) and at most 0.14 eV, in 122 cases, and in r²SCAN+rVV10 by a mean 0.02 eV (1% of their mean size) and at most 0.15 eV, in 122 cases. It didn't repeat the formation energies.", "On lattice sites, a larger slab moved those differences in rev-vdW-DF2 by a mean 0.11 eV (13% of their mean size) and at most 0.53 eV, in 18 cases, and the formation energies by a mean 0.09 eV (5% of their mean size) and at most 0.59 eV, in 20 cases.", "Between the atoms, a larger slab moved those differences in rev-vdW-DF2 by a mean 0.08 eV (4% of their mean size) and at most 0.37 eV, in 9 cases, and the formation energies by a mean 0.05 eV (4% of their mean size) and at most 0.20 eV, in 9 cases.", "With three times the starts, on the same potential, 1 of 119 states and 1 of 15 tops were new or over 0.05 eV lower."], "sites": [{"site_under_the_outermost_atoms_Å": 1.1, "the_guest_lies": "in the site", "formation_energy_eV": {"rev-vdW-DF2": 2.47, "RPBE": 2.55, "BEEF-vdW": 2.57, "r²SCAN+rVV10": 2.83, "range": "0.36 eV, 14% of their mean size", "signs": "agree"}, "energy_over_that_at_5.0_Å_eV": {"rev-vdW-DF2": -0.33, "RPBE": -0.23, "BEEF-vdW": -0.29, "r²SCAN+rVV10": -0.31, "range": "0.10 eV, 34% of their mean size", "signs": "agree"}, "in_rev-vdW-DF2": {"move_off_the_site_Å": 0.06, "height_over_the_clean_face's_outermost_atoms_Å": -1.09, "nearest_neighbours_Å": {"Si": [2.63, 2.63, 2.65, 2.65, 2.66, 2.66, 2.67, 2.69, 2.73], "Mo": [3.2]}, "bader_charge_e": 1.69, "largest_move_of_a_film_atom_Å": 0.34, "it_and_its_neighbours_Å": "Al 0.00 0.00 -1.09; Si -2.29 -1.07 -0.37; Si 0.08 -2.36 0.08; Si 0.00 -2.27 -2.46; Si 2.32 -1.06 -0.39; Si 2.34 1.15 -1.60; Si 0.01 0.01 -3.75; Si -2.35 1.16 -1.61; Si -0.01 2.34 -2.43; Si -0.09 2.36 0.28; Mo -2.27 -1.09 -3.06"}}, {"site_under_the_outermost_atoms_Å": 3.1, "the_guest_lies": "in the site", "formation_energy_eV": {"rev-vdW-DF2": 2.51, "RPBE": 2.5, "BEEF-vdW": 2.58, "r²SCAN+rVV10": 2.84, "range": "0.34 eV, 13% of their mean size", "signs": "agree"}, "energy_over_that_at_5.0_Å_eV": {"rev-vdW-DF2": -0.28, "RPBE": -0.28, "BEEF-vdW": -0.28, "r²SCAN+rVV10": -0.31, "range": "0.03 eV, 10% of their mean size", "signs": "agree"}, "in_rev-vdW-DF2": {"move_off_the_site_Å": 0.06, "height_over_the_clean_face's_outermost_atoms_Å": -3.13, "nearest_neighbours_Å": {"Si": [2.6, 2.64, 2.64, 2.66, 2.66, 2.66, 2.75, 2.75, 2.83, 2.97], "Mo": [3.13, 3.13]}, "bader_charge_e": 1.56, "largest_move_of_a_film_atom_Å": 0.26, "it_and_its_neighbours_Å": "Al 0.00 0.00 -3.13; Si -0.02 -0.01 -0.52; Si 0.01 2.33 -4.36; Si 0.01 -0.03 -5.77; Si -2.33 1.14 -3.70; Si 0.01 -2.32 -4.42; Si 2.34 1.14 -3.69; Si -2.38 -1.17 -2.42; Si 2.39 -1.17 -2.42; Si 0.00 -2.31 -1.48; Si 0.01 2.39 -1.37; Mo -2.24 -1.12 -5.00; Mo 2.25 -1.12 -5.00"}}, {"site_under_the_outermost_atoms_Å": 5.0, "the_guest_lies": "in the site", "formation_energy_eV": {"rev-vdW-DF2": 2.8, "RPBE": 2.78, "BEEF-vdW": 2.86, "r²SCAN+rVV10": 3.15, "range": "0.37 eV, 13% of their mean size", "signs": "agree"}, "in_rev-vdW-DF2": {"move_off_the_site_Å": 0.06, "height_over_the_clean_face's_outermost_atoms_Å": -4.98, "nearest_neighbours_Å": {"Si": [2.66, 2.67, 2.68, 2.68, 2.69, 2.69, 2.69, 2.7, 2.71, 2.73], "Mo": [3.14, 3.14, 3.21, 3.21]}, "bader_charge_e": 1.66, "largest_move_of_a_film_atom_Å": 0.24, "it_and_its_neighbours_Å": "Al 0.00 0.00 -4.98; Si 0.00 0.00 -7.64; Si 0.00 -0.02 -2.31; Si 0.00 2.30 -3.61; Si 0.00 -2.32 -3.64; Si -2.34 -1.15 -4.32; Si 2.34 -1.15 -4.32; Si 2.34 1.13 -5.68; Si -2.34 1.13 -5.68; Si 0.00 2.31 -6.40; Si 0.00 -2.31 -6.43; Mo 2.25 1.10 -3.09; Mo -2.25 1.11 -3.09; Mo -2.26 -1.13 -6.95; Mo 2.26 -1.13 -6.95"}}], "run_times": ["rev-vdW-DF2 single points on a crystal at several volumes in VASP, 3 runs (1 to 3 atoms): 353 to 444 s each on 16 vCPUs (AMD EPYC).", "RPBE single points on a crystal at several volumes in VASP, 3 runs (1 to 3 atoms): 19 to 72 s each on 16 vCPUs (AMD EPYC).", "BEEF-vdW single points on a crystal at several volumes in VASP, 3 runs (1 to 3 atoms): 347 to 454 s each on 16 vCPUs (AMD EPYC).", "r²SCAN+rVV10 single points on a crystal at several volumes in VASP, 3 runs (1 to 3 atoms): 94 to 568 s each on 16 vCPUs (AMD EPYC).", "a search with the learned potential PET-MAD, 4 runs (68 atoms): 74 to 112 s each on 16 vCPUs (AMD EPYC, Intel Xeon).", "rev-vdW-DF2 relaxation of a slab in VASP, with the learned potential PET-MAD choosing the steps, 7 runs (68 atoms): 604 to 1,801 s each on 16 vCPUs (AMD EPYC, Intel Xeon).", "rev-vdW-DF2 single point on a slab in VASP, with Bader's charges by critic2, 4 runs (68 atoms): 492 to 751 s each on 16 vCPUs (AMD EPYC).", "RPBE, BEEF-vdW and r²SCAN+rVV10 single points on a slab in VASP, 4 runs (68 atoms): 2,379 to 4,668 s each on 16 vCPUs (AMD EPYC, Intel Xeon).", "rev-vdW-DF2 test for spin in VASP, 4 runs (68 atoms): 1,069 to 1,454 s each on 16 vCPUs (AMD EPYC, Intel Xeon)."]}